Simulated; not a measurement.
{"formula": "La8Co2C", "space_group": "C2/m", "property": "orbital make-up of the electronic states", "method": {"name": "r²SCAN, with Löwdin's projections of the states", "program": "our DFT code", "known_error": "In our tests on 61 crystals, our DFT code and VASP agreed within 0.05 eV on a centre and 1 point on a share nine times in ten, but another choice of orbitals often changes a share by 10 to 60% of itself, and typically moves a centre by 0.1 eV, or by 0.3 for an early metal's d and 0.7 for a metal's p."}, "notes": ["Our DFT code projects the states on free atoms' orbitals, made orthogonal by Löwdin's method, and our own script averages over energy, so counts and shares are approximate.", "A shell's centre is the mean energy of the middle 80% of its filled states, over all its element's atoms, and its marks are the means around their 10% and 90% points. Its count includes its share of the bonds, so a formally empty shell has one too.", "Energies are from the Fermi level, and states are counted down to −12 eV, or −17 for La 5d and C 2p. A shell may have gaps between its marks, so its centre is a mean and needn't be a level. Weight in a distant band can pull a mark far out, and the centre too.", "Densities of states are of both spins, and are converged to about 5%, except beside narrow peaks and in dips. Those at the Fermi level are averaged over about 0.1 eV, so beside a steep edge they take in its tail.", "The rest of the states lies in shells that aren't named, such as most elements' outer s, or in no orbital, as between the atoms. Most metals' empty p shells aren't projected on, so their neighbours' counts and shares take in part of that weight.", "The d shell of La is wide enough to take in part of the neighbours' states, so its weight in the filled states and at the Fermi level can be too high.", "The f shell of La is empty in the free atom, so its count is mixed in from other states, and its weight in the filled states and at the Fermi level depends much on the projection.", "The remaining notes are on the crystal's structure and ground state.", "r²SCAN puts the magnetic metals Cr, Fe and Co too low in energy beside many of their compounds, so one that has been made can seem unstable, most of all where that element is among its competing phases."], "caution": "The crystal's structure or ground state is in some doubt; see the notes after the results.", "structure": {"cell": {"a": 19.688, "b": 3.765, "c": 8.937, "beta": 91.37}, "sites": [["La", "4i", 0.1041, 0, 0.5414], ["La", "4i", 0.1333, 0, 0.9528], ["La", "4i", 0.2698, 0, 0.6744], ["La", "4i", 0.4834, 0, 0.8021], ["Co", "4i", 0.3435, 0, 0.2932], ["C", "2a", 0, 0, 0]], "relaxed_in": "r²SCAN", "starting_structure": "a calculated one from the Alexandria database"}, "values": {"filled_shells": {"La 5d": {"electrons_per_atom": 2.2, "centre_eV": -1.38, "lower_mark_eV": -3.2, "upper_mark_eV": -0.3}, "La 4f": {"electrons_per_atom": 0.2, "centre_eV": -1.25, "lower_mark_eV": -2.4, "upper_mark_eV": -0.2}, "Co 3d": {"electrons_per_atom": 7.9, "centre_eV": -1.58, "lower_mark_eV": -2.1, "upper_mark_eV": -0.9}, "C 2p": {"electrons_per_atom": 3.1, "centre_eV": -1.91, "lower_mark_eV": -2.6, "upper_mark_eV": -1.0}}, "states_at_the_fermi_level_per_eV_per_atom": 0.84, "mean_states_per_eV_per_atom_in_ranges_from_the_fermi_level": {"−1.5 to 0 eV": 1.14, "−0.3 to 0 eV": 0.98, "0 to 0.3 eV": 1.0, "0 to 1.5 eV": 1.2}, "shares_at_the_fermi_level_percent": {"La 5d": 67, "Co 3d": 10, "La 4f": 7, "C 2p": 2, "the rest": 14}, "states_at_the_fermi_level_per_eV_per_atom_of_its_element": {"La 5d": 0.77, "La 4f": 0.077, "Co 3d": 0.47, "C 2p": 0.17}}, "ground_state": {"method": "r²SCAN", "program": "our DFT code", "energy_above_hull_meV_per_atom": 77, "magnetic_order": "ferrimagnetic", "kind_of_order_is_decided_in_this_method": false}, "notes_on_the_results": {"notes": ["Within 1.5 eV of the Fermi level the density of states, per eV and atom and averaged over about 0.1 eV, is highest (2.86) at the lower end of that range. Within 1.5 eV of the Fermi level it is lowest (0.78) at −0.95 eV.", "The remaining notes are on the crystal's structure and ground state.", "The magnetic order is undecided, since a rougher run with opposed spins, which are slight within the atomic spheres, ended near or below parallel spins and wasn't followed up. DFT often gives a metal weak moments that the real one lacks, so this one's may not be real."]}, "run_times": {"this_property": ["Our DFT code, r²SCAN single point with density of states, 2 runs (11 atoms, 400 k-points, 2,592-point k-mesh for the density of states, spin-polarised): 6.5 to 11 min each on 16 vCPUs (AMD EPYC)."]}}